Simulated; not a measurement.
{"formula": "Ba2SrAs4", "space_group": "Fdd2", "property": "point defect", "of": {"defect": "S on As's site", "site": ["As", "16b", 0.0943, 0.3287, 0.9967]}, "method": {"name": "HSE06 supercell at one k-point, with the atoms held where r²SCAN+rVV10 left them after a search in PBEsol, and corrected for its size", "program": "VASP 6.6.1, with our DFT code for the band gap and the permittivities, and pydefect 0.10.1 for the correction"}, "notes": ["Charges from +1 to −1 were calculated, in a supercell of 56 atoms whose images lie 12.2 Å apart. There, at one mean-value k-point, away from Γ, VASP relaxed eleven defect structures with PBEsol, and then, with r²SCAN+rVV10, the best at each charge that the defect held. A relaxation stops, often at its first step in the second functional, once it is predicted to gain under 4 meV more in the first or 8 meV in the second, and that gain is counted. One that runs out of steps may have up to 50 meV left. The size correction (after Kumagai and Oba) uses a static permittivity of 13.5 to 18.7 by axis. Of two sites it is on the one that is lowest at a charge of +1, by 0.78 eV in PBEsol. Its other charges were started only there, and on another site its levels may differ.", "Only the nearest neighbours are listed, so longer bonds may be left out."], "caution": "Some of these results are doubtful; see the notes after them.", "structure": {"cell": {"a": 15.409, "b": 18.753, "c": 6.078}, "sites": [["Ba", "16b", -0.0008, 0.168, 0], ["Sr", "8a", 0, 0, 0.5172], ["As", "16b", 0.0819, 0, 0.0145], ["As", "16b", 0.0943, 0.3287, 0.9967]], "relaxed_in": "r²SCAN+rVV10", "starting_structure": "a calculated one, made by putting other elements into a structure from the Materials Project or the Crystallography Open Database and relaxing it with the learned potential PET-OMat"}, "values": {"host_band_gap_eV": 1.18, "stable_charges": null, "transition_levels": [{"charges": "+1/-1", "above_valence_band_eV": null, "below_conduction_band_eV": null}]}, "ground_state": {"method": "r²SCAN+rVV10", "program": "our DFT code", "energy_above_hull_meV_per_atom": 7, "magnetic_order": "none"}, "notes_on_the_results": {"notes": ["VASP then ran HSE06 on two of the defect's structures and on the perfect cell, with the atoms held. Those are the states that were stable in r²SCAN or might become so, and the hybrid hasn't tested any other charge. The valence-band top is the perfect cell's highest level, moved by r²SCAN's step from its k-point to the true top, and the gap of 1.2 eV is HSE06's by our DFT code.", "As the Fermi level rises through the gap, the defect's charge seems to go from +1 to −1. (+1/−1) isn't settled: at a charge of 0, not every starting structure settled in the search for a distortion that traps its electron. Whatever that state's energy, the charges +1 and −1 cross 0.64 eV above the valence-band top and 0.54 eV below the conduction-band bottom, so the donor level is at least that deep. The charge of −1 may not be stable at all, since the state at a charge of 0 may lie lower.", "Counting from the valence-band top, the study from r²SCAN+rVV10's energies, in the same gap, has (+1/−1) unsettled at 0.60 eV.", "At a charge of +1, it has 1 As at 2.41 Å, where As had 1 As at 2.47 Å. At a charge of −1, it has 2 Sr at 2.98 to 3.17 Å, 4 Ba at 3.06 to 3.47 Å and 1 As at 3.51 Å, where As had 1 As at 2.47 Å, 1 Sr at 3.14 Å and 3 Ba at 3.32 to 3.38 Å, and lies 0.6 Å off the site.", "Not every starting structure settled in the search for a distortion that traps an electron at a charge of +1, so a lower state at a charge of 0 may have been missed.", "The remaining notes are on the crystal's structure and ground state.", "At its size, the gap in r²SCAN+rVV10 is typically 20 to 40% too narrow, by our tests, and can be under half the real one."], "on_the_method": {"known_error": "Twenty donors' levels were 0.13 eV from measured ones on average, but the eight deeper than 0.1 eV were 0.3 off and the worst 1.2."}}, "run_times": {"this_property": ["Our DFT code, r²SCAN single point, 2 runs (14 atoms): 17 s (24 k-points) and 42 s (96 k-points) on 4 vCPUs (AMD EPYC).", "Our DFT code, r²SCAN single point with band energies (14 atoms, 48 k-points, bands at 88 k-points): 30 s on 16 vCPUs (AMD EPYC).", "Our DFT code, r²SCAN single point with band energies (14 atoms, 48 k-points, bands at 4 k-points): 28 s on 4 vCPUs (AMD EPYC).", "Our DFT code, HSE06 single point with band energies (14 atoms, 45 k-points, bands at 2 k-points): 4.7 min on 16 vCPUs (AMD EPYC).", "Our DFT code, r²SCAN single point with band energies (14 atoms, 75 k-points, bands at 4 k-points): 45 s on 4 vCPUs (Intel Xeon).", "Our DFT code, r²SCAN DFPT Γ-point phonons, permittivity and Born charges with their ground state (14 atoms, 48 k-points, further k-points of its own for the field's response): 2.4 min on 16 vCPUs (AMD EPYC).", "pydefect, finite-size charge corrections, 26 runs: 1 to 3 s each on 4 vCPUs, summing to 64 s.", "Its runs, timed or not, include those on the perfect crystal, and the semilocal search for the defect's structures."]}}